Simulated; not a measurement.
{"formula": "Ti3Cu4", "space_group": "I4/mmm", "property": "orbital make-up of the electronic states", "method": {"name": "r²SCAN, with Löwdin's projections of the states", "program": "our DFT code", "known_error": "In our tests on 61 crystals, our DFT code and VASP agreed within 0.05 eV on a centre and 1 point on a share nine times in ten, but another choice of orbitals often changes a share by 10 to 60% of itself, and typically moves a centre by 0.1 eV, or by 0.3 for an early metal's d and 0.7 for a metal's p."}, "notes": ["Our DFT code projects the states on free atoms' orbitals, made orthogonal by Löwdin's method, and our own script averages over energy, so counts and shares are approximate.", "A shell's centre is the mean energy of the middle 80% of its filled states, over all its element's atoms, and its marks are the means around their 10% and 90% points. Its count includes its share of the bonds, so a formally empty shell has one too.", "Energies are from the Fermi level, and states are counted down to −12 eV, or −17 for Ti 3d. A shell may have gaps between its marks, so its centre is a mean and needn't be a level. Weight in a distant band can pull a mark far out, and the centre too.", "Densities of states are of both spins, and are converged to about 5%, except beside narrow peaks and in dips. Those at the Fermi level are averaged over about 0.1 eV, so beside a steep edge they take in its tail.", "The rest of the states lies in shells that aren't named, such as most elements' outer s, or in no orbital, as between the atoms. Most metals' empty p shells aren't projected on, so their neighbours' counts and shares take in part of that weight.", "The remaining notes are on the crystal's structure and ground state.", "r²SCAN can give a metal moments that are too large, or that the real one lacks, and can choose the wrong order."], "caution": "The crystal's structure or ground state is in some doubt; see the notes after the results.", "structure": {"cell": {"a": 3.113, "c": 19.793}, "sites": [["Ti", "2a", 0, 0, 0], ["Ti", "4e", 0, 0, 0.293], ["Cu", "4e", 0, 0, 0.1342], ["Cu", "4e", 0, 0, 0.4295]], "relaxed_in": "r²SCAN", "starting_structure": "a measured one from the Crystallography Open Database"}, "values": {"filled_shells": {"Ti 3d": {"electrons_per_atom": 3.0, "centre_eV": -1.63, "lower_mark_eV": -4.3, "upper_mark_eV": -0.3}, "Cu 3d": {"electrons_per_atom": 9.7, "centre_eV": -3.54, "lower_mark_eV": -4.6, "upper_mark_eV": -2.5}}, "states_at_the_fermi_level_per_eV_per_atom": 0.35, "mean_states_per_eV_per_atom_in_ranges_from_the_fermi_level": {"−1.5 to 0 eV": 0.74, "−0.3 to 0 eV": 0.52, "0 to 0.3 eV": 0.34, "0 to 1.5 eV": 0.92}, "shares_at_the_fermi_level_percent": {"Ti 3d": 68, "Cu 3d": 7, "the rest": 25}, "states_at_the_fermi_level_per_eV_per_atom_of_its_element": {"Ti 3d": 0.56, "Cu 3d": 0.042}}, "ground_state": {"method": "r²SCAN", "program": "our DFT code", "energy_above_hull_meV_per_atom": 0, "magnetic_order": "antiferromagnetic", "kind_of_order_is_decided_in_this_method": false}, "notes_on_the_results": {"notes": ["Within 1.5 eV of the Fermi level the density of states, per eV and atom and averaged over about 0.1 eV, is highest (1.77) at +1.45 eV. Within 1.5 eV of the Fermi level it is lowest (0.33) at +0.10 eV.", "The remaining notes are on the crystal's structure and ground state.", "The magnetic order is undecided, since the lowest states are too close to rank with confidence."]}, "run_times": {"this_property": ["Our DFT code, r²SCAN single point with density of states (14 atoms, 363 k-points, 1,764-point k-mesh for the density of states, spin-polarised): 24 s on 16 vCPUs (AMD EPYC)."]}}